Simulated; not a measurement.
{"series": "Monolayers with As on the site of an anion", "what_changes": "the host", "about": "These values are gathered from the members' own records, and the series may have further members that aren't given here. A pair of members is compared in the methods that have both. The methods disagree on it if two put it in opposite orders, each by more than any stated margin, and it's otherwise too close to tell if one is within that margin. Signs are counted likewise. A percentage is null where the mean size is within the margin. Agreement between methods doesn't show that they're right.", "quantities": [{"quantity": "the neutral defect's formation energy, with every element from its own phase, in eV", "methods_and_checks": ["Plane-wave DFT, of single defects or pairs in free-standing monolayers, in cells of 72 to 252 sites at Γ, with no spin–orbit coupling. Each charge's lowest shape and spin was searched for, and charged cells are corrected to a lone defect. HSE06, r²SCAN+rVV10 and rev-vdW-DF2 are relaxed on their own lattices. The screened hybrid, whose exact exchange follows the sheet's screening, is a single point on HSE06's structure. X_Y is X on a site of Y, v a vacancy, ad an adatom and i an interstitial. The levels missed their lab check, by about 15% of the gap against 12 that were measured on substrates, and ordered those no better than chance. HSE06's type of doping was right in 24 of 26 cases. No formation energy was checked against a measurement."], "members": [{"member": "As_S in MoS₂", "HSE06": 2.24, "r²SCAN+rVV10": 2.25, "rev-vdW-DF2": 2.16}, {"member": "As_S in WS₂", "HSE06": 2.41, "r²SCAN+rVV10": 2.37, "rev-vdW-DF2": 2.27}, {"member": "As_Se in WSe₂", "note": "The defect overlaps its images, so this value depends on the cell's size. In r²SCAN+rVV10 it moves by +0.13 eV from Γ to the zone's boundary. In r²SCAN+rVV10 and rev-vdW-DF2 a carrier spreads over the cell, unlike in HSE06.", "HSE06": 1.84, "r²SCAN+rVV10": 1.74, "rev-vdW-DF2": 1.62}, {"member": "As_Se in MoSe₂", "HSE06": 1.81, "r²SCAN+rVV10": 1.76, "rev-vdW-DF2": 1.64}, {"member": "As_Te in MoTe₂", "HSE06": 0.98, "r²SCAN+rVV10": 0.92, "rev-vdW-DF2": 0.86}, {"member": "As_N in h-BN", "note": "The defect bends or strains the whole cell, so its energies depend on the cell's size, and a substrate would change them.", "HSE06": 4.81, "r²SCAN+rVV10": 4.95, "rev-vdW-DF2": 4.86}, {"member": "As_Se in InSe", "HSE06": 1.9, "r²SCAN+rVV10": 1.9, "rev-vdW-DF2": 1.75}, {"member": "As_S in HfS₂", "HSE06": 3.21, "r²SCAN+rVV10": 3.19, "rev-vdW-DF2": 3.0}, {"member": "As_S in ZrS₂", "HSE06": 3.06, "r²SCAN+rVV10": 3.08, "rev-vdW-DF2": 2.89}, {"member": "As_Se in HfSe₂", "note": "A carrier spreads over the cell, so this value depends on the cell's size. In r²SCAN+rVV10 it moves by +0.20 eV from Γ to the zone's boundary.", "HSE06": 2.62, "r²SCAN+rVV10": 2.38, "rev-vdW-DF2": 2.02}, {"member": "As_Se in ZrSe₂", "note": "A carrier spreads over the cell, so this value depends on the cell's size. In r²SCAN+rVV10 it moves by +0.21 eV from Γ to the zone's boundary.", "HSE06": 2.54, "r²SCAN+rVV10": 2.34, "rev-vdW-DF2": 1.96}, {"member": "As_Se in PtSe₂", "HSE06": 1.05, "r²SCAN+rVV10": 1.05, "rev-vdW-DF2": 0.96}, {"member": "As_S in PtS₂", "HSE06": 1.28, "r²SCAN+rVV10": 1.31, "rev-vdW-DF2": 1.24}, {"member": "As_S in SnS₂", "HSE06": 2.24, "r²SCAN+rVV10": 2.29, "rev-vdW-DF2": 2.07}, {"member": "As_Se in SnSe₂", "HSE06": 1.94, "r²SCAN+rVV10": 1.93, "rev-vdW-DF2": 1.66}, {"member": "As_Se in PdSe₂", "HSE06": 0.77, "r²SCAN+rVV10": 0.72, "rev-vdW-DF2": 0.7}, {"member": "As_Se in GaSe", "HSE06": 1.85, "r²SCAN+rVV10": 1.8, "rev-vdW-DF2": 1.68}, {"member": "As_S in GaS", "HSE06": 2.16, "r²SCAN+rVV10": 2.19, "rev-vdW-DF2": 2.08}, {"member": "As_Te in GaTe", "HSE06": 1.21, "r²SCAN+rVV10": 1.09, "rev-vdW-DF2": 1.03}, {"member": "As_O in SnO", "note": "At the charge 0, r²SCAN+rVV10 has another shape or spin than HSE06, and rev-vdW-DF2 starts from that.", "HSE06": 4.44, "r²SCAN+rVV10": 4.97, "rev-vdW-DF2": 4.8}, {"member": "As_S in SnS", "HSE06": 1.84, "r²SCAN+rVV10": 1.85, "rev-vdW-DF2": 1.85}, {"member": "As_Se in SnSe", "note": "The defect overlaps its images, so this value depends on the cell's size. In r²SCAN+rVV10 it moves by +0.19 eV from Γ to the zone's boundary. In r²SCAN+rVV10 and rev-vdW-DF2 a carrier spreads over the cell, unlike in HSE06.", "HSE06": 1.65, "r²SCAN+rVV10": 1.56, "rev-vdW-DF2": 1.39}, {"member": "As_S in GeS", "HSE06": 1.72, "r²SCAN+rVV10": 1.73, "rev-vdW-DF2": 1.7}, {"member": "As_Se in GeSe", "note": "In rev-vdW-DF2 a carrier spreads over the cell, unlike in HSE06.", "HSE06": 1.5, "r²SCAN+rVV10": 1.41, "rev-vdW-DF2": 1.18}, {"member": "As_S in MoSSe", "HSE06": 2.19, "r²SCAN+rVV10": 2.19, "rev-vdW-DF2": 2.16}, {"member": "As_Se in MoSSe", "HSE06": 1.81, "r²SCAN+rVV10": 1.75, "rev-vdW-DF2": 1.63}, {"member": "As_S in WSSe", "HSE06": 2.35, "r²SCAN+rVV10": 2.31, "rev-vdW-DF2": 2.22}, {"member": "As_Se in WSSe", "note": "In rev-vdW-DF2 a carrier spreads over the cell, unlike in HSE06.", "HSE06": 1.86, "r²SCAN+rVV10": 1.76, "rev-vdW-DF2": 1.64}, {"member": "As_Te in WTe₂", "note": "In r²SCAN+rVV10 and rev-vdW-DF2 a carrier spreads over the cell, unlike in HSE06.", "HSE06": 0.87, "r²SCAN+rVV10": 0.75, "rev-vdW-DF2": 0.71}], "agreement": {"margin": 0.1, "all methods": {"on_each_member's_sign": {"agree": 29, "disagree": 0}, "on_each_pair's_order": {"agree": 340, "disagree": 10, "too_close_to_tell": 56}}, "r²SCAN+rVV10 against HSE06": {"on_each_member's_sign": {"agree": 29, "disagree": 0}, "on_each_pair's_order": {"agree": 350, "disagree": 0, "too_close_to_tell": 56}, "mean_difference": -0.021, "mean_absolute_difference_as_percent_of_the_mean_size": 3.8, "mean_absolute_difference_in_changes_between_members_as_percent_of_their_mean_size": 12.1}, "rev-vdW-DF2 against HSE06": {"on_each_member's_sign": {"agree": 29, "disagree": 0}, "on_each_pair's_order": {"agree": 342, "disagree": 10, "too_close_to_tell": 54}, "mean_difference": -0.152, "mean_absolute_difference_as_percent_of_the_mean_size": 8.7, "mean_absolute_difference_in_changes_between_members_as_percent_of_their_mean_size": 18.2}}}, {"quantity": "the (+1/0) level, in eV above the middle of each method's own gap", "methods_and_checks": ["Plane-wave DFT, of single defects or pairs in free-standing monolayers, in cells of 72 to 252 sites at Γ, with no spin–orbit coupling. Each charge's lowest shape and spin was searched for, and charged cells are corrected to a lone defect. HSE06, r²SCAN+rVV10 and rev-vdW-DF2 are relaxed on their own lattices. The screened hybrid, whose exact exchange follows the sheet's screening, is a single point on HSE06's structure. X_Y is X on a site of Y, v a vacancy, ad an adatom and i an interstitial. The levels missed their lab check, by about 15% of the gap against 12 that were measured on substrates, and ordered those no better than chance. HSE06's type of doping was right in 24 of 26 cases. No formation energy was checked against a measurement."], "members": [{"member": "As_S in MoS₂", "note": "HSE06's gap is 2.22 eV.", "HSE06": -1.31, "screened hybrid": -1.26, "rev-vdW-DF2": -1.13}, {"member": "As_S in WS₂", "note": "HSE06's gap is 2.36 eV. The defect overlaps its images, so this value depends on the cell's size.", "HSE06": -1.4, "screened hybrid": -1.36}, {"member": "As_Se in WSe₂", "note": "HSE06's gap is 2.08 eV. The defect overlaps its images, so this value depends on the cell's size.", "HSE06": -1.25}, {"member": "As_Se in MoSe₂", "note": "HSE06's gap is 1.98 eV. The defect overlaps its images, so this value depends on the cell's size.", "HSE06": -1.17, "screened hybrid": -1.12}, {"member": "As_Te in MoTe₂", "note": "HSE06's gap is 1.57 eV. In r²SCAN+rVV10 with spin–orbit coupling a carrier spreads over the cell, unlike in HSE06.", "HSE06": -0.85, "screened hybrid": -0.88, "r²SCAN+rVV10": -0.83, "rev-vdW-DF2": -0.84}, {"member": "As_N in h-BN", "note": "HSE06's gap is 5.67 eV.", "HSE06": -3.44, "screened hybrid": -3.32}, {"member": "As_Se in InSe", "note": "HSE06's gap is 2.27 eV.", "HSE06": -1.13, "screened hybrid": -1.18, "r²SCAN+rVV10": -1.14, "rev-vdW-DF2": -0.82}, {"member": "As_S in HfS₂", "note": "HSE06's gap is 2.18 eV.", "HSE06": -0.22, "screened hybrid": -0.38, "r²SCAN+rVV10": -0.46, "rev-vdW-DF2": -0.37}, {"member": "As_S in ZrS₂", "note": "HSE06's gap is 2.05 eV. In HSE06 the charge 0 is never the lowest (negative U).", "HSE06": 0.06, "screened hybrid": -0.11, "r²SCAN+rVV10": -0.13, "rev-vdW-DF2": -0.09}, {"member": "As_Se in HfSe₂", "note": "HSE06's gap is 1.36 eV. A carrier spreads over the cell at one of the two charges, so this value depends on the cell's size. In r²SCAN+rVV10 it moves by +0.07 eV from Γ to the zone's boundary. In HSE06 the charge 0 is never the lowest (negative U).", "HSE06": -0.35, "screened hybrid": -0.51, "r²SCAN+rVV10": -0.75, "rev-vdW-DF2": -0.8}, {"member": "As_Se in ZrSe₂", "note": "HSE06's gap is 1.21 eV. A carrier spreads over the cell at one of the two charges, so this value depends on the cell's size. In r²SCAN+rVV10 it moves by +0.10 eV from Γ to the zone's boundary. In HSE06 the charge 0 is never the lowest (negative U).", "HSE06": -0.16, "screened hybrid": -0.38, "r²SCAN+rVV10": -0.52, "rev-vdW-DF2": -0.62}, {"member": "As_Se in PtSe₂", "note": "HSE06's gap is 1.98 eV.", "HSE06": -0.97, "screened hybrid": -0.92, "r²SCAN+rVV10": -0.9, "rev-vdW-DF2": -0.76}, {"member": "As_S in PtS₂", "note": "HSE06's gap is 2.69 eV.", "HSE06": -1.23, "screened hybrid": -1.21, "r²SCAN+rVV10": -1.12, "rev-vdW-DF2": -0.98}, {"member": "As_S in SnS₂", "note": "HSE06's gap is 2.52 eV. In HSE06 the charge 0 is never the lowest (negative U).", "HSE06": 0.14, "screened hybrid": -0.04, "r²SCAN+rVV10": -0.11}, {"member": "As_Se in SnSe₂", "note": "HSE06's gap is 1.52 eV. At the charge +1 the same atoms were 0.2 eV lower as another defect, in r²SCAN+rVV10, which isn't counted. In HSE06 the charge 0 is never the lowest (negative U).", "HSE06": 0.39, "screened hybrid": 0.18, "r²SCAN+rVV10": 0.11}, {"member": "As_Se in PdSe₂", "note": "HSE06's gap is 2.21 eV.", "HSE06": -1.06, "screened hybrid": -1.03, "r²SCAN+rVV10": -0.98, "rev-vdW-DF2": -0.86}, {"member": "As_Se in GaSe", "note": "HSE06's gap is 2.85 eV.", "HSE06": -1.4, "screened hybrid": -1.44, "r²SCAN+rVV10": -1.39, "rev-vdW-DF2": -1.03}, {"member": "As_S in GaS", "note": "HSE06's gap is 3.24 eV.", "HSE06": -1.52, "screened hybrid": -1.58, "r²SCAN+rVV10": -1.49, "rev-vdW-DF2": -1.31}, {"member": "As_Te in GaTe", "note": "HSE06's gap is 2.17 eV. At the charge +1, r²SCAN+rVV10 has another shape or spin than HSE06, and rev-vdW-DF2 starts from that.", "HSE06": -0.92, "screened hybrid": -1.08, "r²SCAN+rVV10": -1.06, "rev-vdW-DF2": -0.86}, {"member": "As_O in SnO", "note": "HSE06's gap is 3.99 eV. At the charge 0, r²SCAN+rVV10 has another shape or spin than HSE06, and rev-vdW-DF2 starts from that.", "HSE06": -1.17, "screened hybrid": -1.38, "r²SCAN+rVV10": -1.34, "rev-vdW-DF2": -1.19}, {"member": "As_S in SnS", "note": "HSE06's gap is 2.23 eV. At the charge +1, r²SCAN+rVV10 has another shape or spin than HSE06, and rev-vdW-DF2 starts from that.", "HSE06": -0.5, "screened hybrid": -0.64, "r²SCAN+rVV10": -0.74, "rev-vdW-DF2": -0.6}, {"member": "As_Se in SnSe", "note": "HSE06's gap is 1.60 eV. The defect overlaps its images, so this value depends on the cell's size. In r²SCAN+rVV10 it moves by +0.14 eV from Γ to the zone's boundary. In r²SCAN+rVV10 and r²SCAN+rVV10 with spin–orbit coupling a carrier spreads over the cell, unlike in HSE06. At the charge +1 the carrier is lower when spread over the cell in r²SCAN+rVV10, where a higher state that holds it is counted.", "HSE06": -0.59, "screened hybrid": -0.65, "r²SCAN+rVV10": -0.77}, {"member": "As_S in GeS", "note": "HSE06's gap is 2.46 eV. At the charge +1, r²SCAN+rVV10 has another shape or spin than HSE06, and rev-vdW-DF2 starts from that.", "HSE06": -1.03, "screened hybrid": -1.2, "r²SCAN+rVV10": -1.08, "rev-vdW-DF2": -0.85}, {"member": "As_Se in GeSe", "note": "HSE06's gap is 1.91 eV. The defect overlaps its images, so this value depends on the cell's size. In r²SCAN+rVV10 it moves by -0.30 eV from Γ to the zone's boundary.", "HSE06": -0.96, "screened hybrid": -1.07, "r²SCAN+rVV10": -0.86}, {"member": "As_S in MoSSe", "note": "HSE06's gap is 2.10 eV. At the charge +1, r²SCAN+rVV10 has another shape or spin than HSE06, and rev-vdW-DF2 starts from that.", "HSE06": -1.24, "screened hybrid": -1.19, "r²SCAN+rVV10": -1.12, "rev-vdW-DF2": -1.01}, {"member": "As_Se in MoSSe", "note": "HSE06's gap is 2.10 eV.", "HSE06": -1.22, "screened hybrid": -1.17, "r²SCAN+rVV10": -1.09}, {"member": "As_S in WSSe", "note": "HSE06's gap is 2.24 eV. The defect overlaps its images, so this value depends on the cell's size. In r²SCAN+rVV10 it moves by -0.16 eV from Γ to the zone's boundary.", "HSE06": -1.33, "screened hybrid": -1.29, "r²SCAN+rVV10": -1.18, "rev-vdW-DF2": -1.13}, {"member": "As_Se in WSSe", "note": "HSE06's gap is 2.24 eV. The defect overlaps its images, so this value depends on the cell's size.", "HSE06": -1.33}, {"member": "As_Te in WTe₂", "note": "HSE06's gap is 1.53 eV. In r²SCAN+rVV10, rev-vdW-DF2 and r²SCAN+rVV10 with spin–orbit coupling a carrier spreads over the cell, unlike in HSE06. At the charge +1, r²SCAN+rVV10 has another shape or spin than HSE06, and rev-vdW-DF2 starts from that. At the charge +1 the carrier is lower when spread over the cell in r²SCAN+rVV10, where a higher state that holds it is counted.", "HSE06": -0.92, "screened hybrid": -0.88, "r²SCAN+rVV10": -1.03, "rev-vdW-DF2": -1.0}], "agreement": {"margin": 0.1, "all methods": {"on_each_member's_sign": {"agree": 25, "disagree": 1, "too_close_to_tell": 1}, "on_each_pair's_order": {"agree": 256, "disagree": 9, "too_close_to_tell": 86}}, "screened hybrid against HSE06": {"on_each_member's_sign": {"agree": 25, "disagree": 0, "too_close_to_tell": 2}, "on_each_pair's_order": {"agree": 288, "disagree": 1, "too_close_to_tell": 62}, "mean_difference": -0.0589, "mean_absolute_difference_as_percent_of_the_mean_size": 10.0, "mean_absolute_difference_in_changes_between_members_as_percent_of_their_mean_size": 16.4}, "r²SCAN+rVV10 against HSE06": {"on_each_member's_sign": {"agree": 21, "disagree": 1, "too_close_to_tell": 1}, "on_each_pair's_order": {"agree": 194, "disagree": 1, "too_close_to_tell": 58}, "mean_difference": -0.0783, "mean_absolute_difference_as_percent_of_the_mean_size": 17.8, "mean_absolute_difference_in_changes_between_members_as_percent_of_their_mean_size": 32.6}, "rev-vdW-DF2 against HSE06": {"on_each_member's_sign": {"agree": 18, "disagree": 0, "too_close_to_tell": 1}, "on_each_pair's_order": {"agree": 121, "disagree": 5, "too_close_to_tell": 45}, "mean_difference": 0.0526, "mean_absolute_difference_as_percent_of_the_mean_size": 22.0, "mean_absolute_difference_in_changes_between_members_as_percent_of_their_mean_size": 51.0}}}, {"quantity": "the (0/-1) level, in eV above the middle of each method's own gap", "methods_and_checks": ["Plane-wave DFT, of single defects or pairs in free-standing monolayers, in cells of 72 to 252 sites at Γ, with no spin–orbit coupling. Each charge's lowest shape and spin was searched for, and charged cells are corrected to a lone defect. HSE06, r²SCAN+rVV10 and rev-vdW-DF2 are relaxed on their own lattices. The screened hybrid, whose exact exchange follows the sheet's screening, is a single point on HSE06's structure. X_Y is X on a site of Y, v a vacancy, ad an adatom and i an interstitial. The levels missed their lab check, by about 15% of the gap against 12 that were measured on substrates, and ordered those no better than chance. HSE06's type of doping was right in 24 of 26 cases. No formation energy was checked against a measurement."], "members": [{"member": "As_S in MoS₂", "note": "HSE06's gap is 2.22 eV.", "HSE06": -0.44, "screened hybrid": -0.4, "r²SCAN+rVV10": -0.38, "rev-vdW-DF2": -0.34}, {"member": "As_S in WS₂", "note": "HSE06's gap is 2.36 eV. In r²SCAN+rVV10 with spin–orbit coupling a carrier spreads over the cell, unlike in HSE06.", "HSE06": -0.54, "screened hybrid": -0.51, "r²SCAN+rVV10": -0.44, "rev-vdW-DF2": -0.4}, {"member": "As_Se in WSe₂", "note": "HSE06's gap is 2.08 eV. The defect overlaps its images, so this value depends on the cell's size. In r²SCAN+rVV10 it moves by -0.13 eV from Γ to the zone's boundary. In r²SCAN+rVV10, rev-vdW-DF2 and r²SCAN+rVV10 with spin–orbit coupling a carrier spreads over the cell, unlike in HSE06.", "HSE06": -0.52, "screened hybrid": -0.47, "r²SCAN+rVV10": -0.4, "rev-vdW-DF2": -0.36}, {"member": "As_Se in MoSe₂", "note": "HSE06's gap is 1.98 eV. In r²SCAN+rVV10 with spin–orbit coupling a carrier spreads over the cell, unlike in HSE06.", "HSE06": -0.45, "screened hybrid": -0.4, "r²SCAN+rVV10": -0.35, "rev-vdW-DF2": -0.32}, {"member": "As_Te in MoTe₂", "note": "HSE06's gap is 1.57 eV. In r²SCAN+rVV10 with spin–orbit coupling a carrier spreads over the cell, unlike in HSE06.", "HSE06": -0.32, "screened hybrid": -0.29, "r²SCAN+rVV10": -0.25, "rev-vdW-DF2": -0.23}, {"member": "As_N in h-BN", "note": "HSE06's gap is 5.67 eV. In rev-vdW-DF2 electrons reach far into the cell's vacuum, so that state may not be bound.", "HSE06": 3.0, "screened hybrid": 3.27, "r²SCAN+rVV10": 2.61, "rev-vdW-DF2": 2.59}, {"member": "As_Se in InSe", "note": "HSE06's gap is 2.27 eV.", "HSE06": -0.04, "screened hybrid": -0.03, "r²SCAN+rVV10": -0.12, "rev-vdW-DF2": 0.02}, {"member": "As_S in HfS₂", "note": "HSE06's gap is 2.18 eV.", "HSE06": -0.17, "screened hybrid": -0.22, "r²SCAN+rVV10": -0.21, "rev-vdW-DF2": -0.17}, {"member": "As_S in ZrS₂", "note": "HSE06's gap is 2.05 eV. In HSE06 the charge 0 is never the lowest (negative U).", "HSE06": -0.13, "screened hybrid": -0.18, "r²SCAN+rVV10": -0.18, "rev-vdW-DF2": -0.15}, {"member": "As_Se in HfSe₂", "note": "HSE06's gap is 1.36 eV. A carrier spreads over the cell, so this is a shallow, band-like level whose depth is mostly set by the cell's size, above all in the screened hybrid. In r²SCAN+rVV10 it moves by -0.20 eV from Γ to the zone's boundary. In HSE06 the charge 0 is never the lowest (negative U).", "HSE06": -0.41, "screened hybrid": -0.43, "r²SCAN+rVV10": -0.25, "rev-vdW-DF2": -0.07}, {"member": "As_Se in ZrSe₂", "note": "HSE06's gap is 1.21 eV. A carrier spreads over the cell, so this is a shallow, band-like level whose depth is mostly set by the cell's size, above all in the screened hybrid. In r²SCAN+rVV10 it moves by -0.20 eV from Γ to the zone's boundary. In HSE06 the charge 0 is never the lowest (negative U).", "HSE06": -0.38, "screened hybrid": -0.37, "r²SCAN+rVV10": -0.23, "rev-vdW-DF2": -0.05}, {"member": "As_Se in PtSe₂", "note": "HSE06's gap is 1.98 eV.", "HSE06": -0.02, "screened hybrid": 0.04, "r²SCAN+rVV10": 0.03, "rev-vdW-DF2": 0.08}, {"member": "As_S in PtS₂", "note": "HSE06's gap is 2.69 eV.", "HSE06": -0.09, "screened hybrid": -0.07, "r²SCAN+rVV10": -0.04, "rev-vdW-DF2": -0.01}, {"member": "As_S in SnS₂", "note": "HSE06's gap is 2.52 eV. In HSE06 the charge 0 is never the lowest (negative U).", "HSE06": 0.04, "screened hybrid": 0.06, "r²SCAN+rVV10": 0.02, "rev-vdW-DF2": 0.07}, {"member": "As_Se in SnSe₂", "note": "HSE06's gap is 1.52 eV. In HSE06 the charge 0 is never the lowest (negative U).", "HSE06": 0.04, "screened hybrid": 0.05, "r²SCAN+rVV10": 0.03, "rev-vdW-DF2": 0.13}, {"member": "As_Se in PdSe₂", "note": "HSE06's gap is 2.21 eV.", "HSE06": 0.29, "screened hybrid": 0.28, "r²SCAN+rVV10": 0.22, "rev-vdW-DF2": 0.19}, {"member": "As_Se in GaSe", "note": "HSE06's gap is 2.85 eV.", "HSE06": -0.29, "screened hybrid": -0.28, "r²SCAN+rVV10": -0.37, "rev-vdW-DF2": -0.16}, {"member": "As_S in GaS", "note": "HSE06's gap is 3.24 eV.", "HSE06": -0.29, "screened hybrid": -0.27, "r²SCAN+rVV10": -0.34, "rev-vdW-DF2": -0.32}, {"member": "As_Te in GaTe", "note": "HSE06's gap is 2.17 eV.", "HSE06": -0.24, "screened hybrid": -0.21, "r²SCAN+rVV10": -0.22, "rev-vdW-DF2": -0.13}, {"member": "As_O in SnO", "note": "HSE06's gap is 3.99 eV. At the charge 0, r²SCAN+rVV10 has another shape or spin than HSE06, and rev-vdW-DF2 starts from that.", "HSE06": -0.72, "screened hybrid": -0.67, "r²SCAN+rVV10": -0.73, "rev-vdW-DF2": -0.65}, {"member": "As_S in SnS", "note": "HSE06's gap is 2.23 eV.", "HSE06": -0.29, "screened hybrid": -0.32, "r²SCAN+rVV10": -0.34, "rev-vdW-DF2": -0.29}, {"member": "As_Se in SnSe", "note": "HSE06's gap is 1.60 eV. The defect overlaps its images, so this value depends on the cell's size. In r²SCAN+rVV10 it moves by -0.18 eV from Γ to the zone's boundary. In r²SCAN+rVV10, rev-vdW-DF2 and r²SCAN+rVV10 with spin–orbit coupling a carrier spreads over the cell, unlike in HSE06.", "HSE06": -0.4, "screened hybrid": -0.47, "r²SCAN+rVV10": -0.36, "rev-vdW-DF2": -0.23}, {"member": "As_S in GeS", "note": "HSE06's gap is 2.46 eV.", "HSE06": -0.11, "screened hybrid": -0.12, "r²SCAN+rVV10": -0.11, "rev-vdW-DF2": -0.1}, {"member": "As_Se in GeSe", "note": "HSE06's gap is 1.91 eV. In rev-vdW-DF2 a carrier spreads over the cell, unlike in HSE06.", "HSE06": -0.29, "screened hybrid": -0.29, "r²SCAN+rVV10": -0.23, "rev-vdW-DF2": -0.18}, {"member": "As_S in MoSSe", "note": "HSE06's gap is 2.10 eV.", "HSE06": -0.4, "screened hybrid": -0.37, "r²SCAN+rVV10": -0.31, "rev-vdW-DF2": -0.35}, {"member": "As_Se in MoSSe", "note": "HSE06's gap is 2.10 eV.", "HSE06": -0.47, "screened hybrid": -0.42, "r²SCAN+rVV10": -0.38, "rev-vdW-DF2": -0.35}, {"member": "As_S in WSSe", "note": "HSE06's gap is 2.24 eV. In r²SCAN+rVV10 with spin–orbit coupling a carrier spreads over the cell, unlike in HSE06.", "HSE06": -0.51, "screened hybrid": -0.46, "r²SCAN+rVV10": -0.4, "rev-vdW-DF2": -0.37}, {"member": "As_Se in WSSe", "note": "HSE06's gap is 2.24 eV. In rev-vdW-DF2 and r²SCAN+rVV10 with spin–orbit coupling a carrier spreads over the cell, unlike in HSE06.", "HSE06": -0.55, "screened hybrid": -0.51, "r²SCAN+rVV10": -0.44, "rev-vdW-DF2": -0.4}, {"member": "As_Te in WTe₂", "note": "HSE06's gap is 1.53 eV. In r²SCAN+rVV10, rev-vdW-DF2 and r²SCAN+rVV10 with spin–orbit coupling a carrier spreads over the cell, unlike in HSE06.", "HSE06": -0.35, "screened hybrid": -0.3, "r²SCAN+rVV10": -0.24, "rev-vdW-DF2": -0.21}], "agreement": {"margin": 0.1, "all methods": {"on_each_member's_sign": {"agree": 21, "disagree": 0, "too_close_to_tell": 8}, "on_each_pair's_order": {"agree": 229, "disagree": 7, "too_close_to_tell": 170}}, "screened hybrid against HSE06": {"on_each_member's_sign": {"agree": 24, "disagree": 0, "too_close_to_tell": 5}, "on_each_pair's_order": {"agree": 286, "disagree": 0, "too_close_to_tell": 120}, "mean_difference": 0.0238, "mean_absolute_difference_as_percent_of_the_mean_size": 9.9, "mean_absolute_difference_in_changes_between_members_as_percent_of_their_mean_size": 11.5}, "r²SCAN+rVV10 against HSE06": {"on_each_member's_sign": {"agree": 24, "disagree": 0, "too_close_to_tell": 5}, "on_each_pair's_order": {"agree": 255, "disagree": 1, "too_close_to_tell": 150}, "mean_difference": 0.0221, "mean_absolute_difference_as_percent_of_the_mean_size": 19.8, "mean_absolute_difference_in_changes_between_members_as_percent_of_their_mean_size": 23.5}, "rev-vdW-DF2 against HSE06": {"on_each_member's_sign": {"agree": 21, "disagree": 0, "too_close_to_tell": 8}, "on_each_pair's_order": {"agree": 257, "disagree": 4, "too_close_to_tell": 145}, "mean_difference": 0.079, "mean_absolute_difference_as_percent_of_the_mean_size": 28.9, "mean_absolute_difference_in_changes_between_members_as_percent_of_their_mean_size": 27.9}}}]}